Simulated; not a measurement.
{"formula": "CsSbH2Br8", "space_group": "P-1", "property": "spin–orbit splittings at the band edges", "method": {"name": "r²SCAN with spin–orbit coupling", "program": "dft", "known_error": "In our tests on 11 semiconductors with no atom heavier than tellurium, r²SCAN's split-off energies were typically 5% under the measured ones (in Carrier and Wei, arXiv:cond-mat/0403409), while its gaps are usually too narrow, and its spin splittings have had only one test against measurement (Sakano et al., arXiv:1205.3005)."}, "notes": ["The bands, and so the gap, were made self-consistent with spin–orbit coupling, with no atom moved.", "The crystal has an inversion, which with time reversal keeps every level twofold, so no band's spins are split.", "Coordinates of k are in the reciprocal axes of the conventional cell.", "The remaining notes are on the crystal's structure and ground state.", "The gap of a halide in r²SCAN+rVV10 is typically 25 to 35% too narrow, by our tests."], "values": {"r²SCAN_gap_without_the_coupling_eV": 1.31, "r²SCAN_gap_with_the_coupling_eV": 1.29, "valence_top_at": "near k = (0.1, 0.1, 0.08)", "conduction_bottom_at": "Γ", "valence_spin_splitting_meV": 0, "valence_spin_splitting_coefficient_α_eV_Å": 0, "conduction_spin_splitting_meV": 0, "conduction_spin_splitting_coefficient_α_eV_Å": 0}, "structure": {"cell": {"a": 6.689, "b": 6.887, "c": 9.798, "alpha": 72.55, "beta": 79, "gamma": 64.55}, "sites": [["Cs", "1a", 0, 0, 0], ["Sb", "1b", 0, 0, 0.5], ["H", "2i", 0.297, 0.2673, 0.2163], ["Br", "2i", 0.2232, 0.2392, 0.458], ["Br", "2i", 0.2289, 0.7267, 0.7144], ["Br", "2i", 0.2892, 0.765, 0.3345], ["Br", "2i", 0.3285, 0.3157, 0.06]], "relaxed_in": "r²SCAN+rVV10", "starting_structure": "a calculated one from the Alexandria database"}, "ground_state": {"method": "r²SCAN+rVV10", "program": "dft", "energy_above_hull_meV_per_atom": 36, "magnetic_order": "none"}, "notes_on_the_results": {"notes": ["Without the coupling, neither edge is a threefold level that lies clear of the other bands, so no split-off energy is given."]}, "run_times": {"this_property": ["r²SCAN single point (12 atoms, 32 k-points): 24 s on 4 vCPUs (Intel Xeon).", "r²SCAN single point (12 atoms, 120 k-points): 11 s on 16 vCPUs (Intel Xeon).", "r²SCAN single point with band energies, 2 runs (12 atoms, 32 k-points): 4 s (bands at 53 k-points) and 5 s (bands at 105 k-points) on 16 vCPUs (AMD EPYC).", "r²SCAN+SOC single point with band energies (12 atoms, 32 k-points, with a search for the band edges over many further k-points): 8 s on 16 vCPUs (AMD EPYC).", "Together these used 9.1 vCPU-minutes."]}}